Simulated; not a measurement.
{"material": "amorphous Al₈₀Mg₁₅Si₅ oxide", "nominal_atomic_percent": {"Al": 32.65, "Mg": 6.12, "O": 59.18, "Si": 2.04}, "how_its_cells_were_made": "The learned potential PET-MAD-S 1.6 cooled 6 melts of about 98 atoms (starting temperature 3100 to 3500 K) at 69 to 77 K/ps, with its pressure corrected to DFT's, to 45% of their starting temperature, and then to 300 K in a few ps. VASP, in r²SCAN+rVV10 without spin, then relaxed each glass's atoms and volume at 0 K. Springs kept the hot anions from pairing. So fast a quench leaves more disorder than a real glass has, and the composition may really crystallise or unmix.", "cell": "Number 2 of 6. One cell's values scatter about the glass's.", "atoms_in_the_cell": {"Al": 32, "Mg": 6, "O": 58, "Si": 2}, "structure": {"method": "A learned potential's quench, last relaxed in r²SCAN+rVV10 by our DFT code.", "cubic_cell_side_angstrom": 10.26, "positions_angstrom": {"Al": [[2.3, 3.86, 8.99], [2.96, 1.61, 0.3], [0.65, 1.06, 8.35], [3.27, 6.62, 5.34], [8.29, 8.16, 5.23], [9.81, 3.47, 7.46], [6.47, 7.65, 0.28], [4.67, 5.04, 10.09], [3.14, 3.25, 4.77], [8.45, 5.0, 4.94], [8.43, 2.56, 2.87], [10.08, 6.96, 2.89], [9.17, 9.3, 0.25], [6.74, 0.53, 1.24], [4.86, 1.59, 6.69], [8.36, 1.55, 6.07], [5.08, 5.07, 2.98], [6.39, 9.46, 6.99], [6.4, 6.25, 6.62], [5.45, 2.46, 9.83], [8.39, 7.31, 8.17], [1.21, 5.15, 6.2], [6.27, 3.38, 4.65], [2.14, 8.73, 3.79], [3.19, 9.69, 8.17], [6.66, 0.45, 4.13], [1.96, 8.92, 0.72], [4.42, 9.92, 1.69], [4.0, 6.79, 8.26], [6.73, 3.96, 7.89], [10.09, 3.65, 0.47], [8.0, 5.34, 2.1]], "Mg": [[5.13, 8.27, 4.18], [0.89, 8.16, 7.33], [9.62, 9.99, 3.12], [8.25, 1.42, 8.81], [2.99, 6.62, 2.1], [1.53, 1.01, 5.59]], "O": [[2.86, 8.04, 8.22], [7.58, 5.63, 7.93], [1.66, 6.8, 6.22], [6.89, 6.52, 1.54], [5.17, 6.79, 9.62], [8.63, 3.75, 1.51], [6.67, 7.85, 7.52], [3.74, 3.2, 10.07], [9.66, 2.86, 9.2], [8.07, 2.93, 7.32], [0.34, 9.03, 1.26], [0.93, 4.85, 9.89], [10.2, 7.11, 8.87], [1.85, 2.05, 9.2], [6.05, 1.69, 5.34], [9.22, 5.51, 3.44], [4.21, 5.23, 1.5], [9.78, 6.35, 1.19], [5.32, 9.97, 3.2], [9.2, 8.12, 6.74], [6.14, 4.14, 9.66], [8.01, 8.14, 9.75], [8.17, 3.15, 4.62], [1.5, 7.13, 3.29], [8.24, 9.97, 1.55], [4.63, 3.57, 3.9], [3.43, 5.22, 8.77], [9.74, 0.12, 9.23], [2.19, 1.1, 1.81], [10.15, 1.74, 6.76], [7.52, 6.52, 5.25], [9.92, 1.66, 2.68], [4.69, 1.24, 0.89], [3.1, 8.8, 2.13], [9.75, 4.75, 6.11], [8.4, 0.51, 4.62], [2.91, 10.03, 9.94], [6.25, 4.43, 6.14], [1.74, 2.49, 4.07], [6.93, 1.64, 2.72], [1.09, 10.0, 4.19], [4.74, 10.17, 7.37], [1.68, 10.2, 7.39], [3.36, 8.42, 4.97], [6.63, 9.08, 5.21], [4.62, 6.54, 6.6], [3.32, 2.03, 6.02], [6.76, 4.61, 3.29], [1.15, 3.41, 1.6], [1.32, 3.97, 7.49], [5.46, 2.52, 8.0], [2.62, 4.86, 5.16], [5.76, 9.2, 0.77], [6.94, 1.55, 10.12], [7.57, 0.42, 7.25], [1.97, 7.14, 0.41], [4.38, 6.46, 3.79], [9.14, 8.18, 3.71]], "Si": [[0.58, 6.42, 10.19], [1.21, 2.13, 2.58]]}}, "density": {"method": "The volume that VASP's r²SCAN+rVV10 gave after the learned potential's quench.", "known_error": "It was 4% from the measured density (root mean square) in 45 oxide glasses and dense films.", "g_per_cm3": 3.07}, "thermal_conductivity": {"method": "Calculated by the harmonic theory of Allen and Feldman, in r²SCAN+rVV10 without spin, by our plane-wave PAW DFT code. That relaxed the cell's atoms again at its volume, to 0.003 eV/Å, and found its force constants by perturbation theory, at 500 eV and Γ. They were interpolated to 4×4×4 wavevectors, with the long-ranged forces of the Born charges. A mode's diffusivity sums its couplings to the others by the heat flux, and we gave that sum's delta function a Gaussian's standard deviation of 1.5 meV, which is four spacings of the lower half of the modes. The modes have Bose–Einstein statistics, and the structure is frozen at every temperature. Anharmonicity, the long free paths of sound waves, any electrons' heat and a film's interfaces are left out.", "known_error": "It usually reads low, and it failed its check on films. For about 55 bulk oxide glasses at room temperature, it gave a median 0.8 of the measured value, and 0.65 to 1.1 for eight in ten. About a quarter of those were measured as diffusivities, which we multiplied by our own heat capacities. For 19 oxide and nitride films the median was 0.8 too, but that range was 0.5 to 1.6, and it predicted the changes between one laboratory's films no better than assuming none. In–Zn and In–Ga–Zn oxides read 0.45 to 0.75, and no oxide of Hf or Zr could be checked. Other temperatures are nearly unchecked, and the cold values can be much lower still, as Si₃N₄'s was at 100 K.", "at_300_k_w_per_m_k": 1.52, "along_x_y_and_z_at_300_k_w_per_m_k": [1.66, 1.49, 1.43], "by_temperature_w_per_m_k": {"100 K": 0.591, "150 K": 0.934, "200 K": 1.19, "250 K": 1.39, "300 K": 1.52, "400 K": 1.7, "500 K": 1.81, "600 K": 1.87}}, "dielectric_response": {"method": "Perturbation theory in r²SCAN+rVV10 by our DFT code, on a shifted 2×2×2 mesh, with the ions' part from the harmonic modes at Γ. One soft mode can dominate that part in a cell.", "known_error": "These weren't themselves checked against measurements. In 356 oxide cells both constants were a median 2% above those of a method in VASP, whose static constant erred by about 25% against measured oxides. That one was 1.6 to 1.8 times too high for five of nine films with much La or Zr, and only 0.4 to 0.6 of the four highest measured constants, those of Nb₂O₅, SrTa₂O₆, LaLuO₃ and a bismuth borate.", "electronic_dielectric_constant": 2.77, "static_dielectric_constant": 9.4, "mean_born_charges_e": {"Al": 2.72, "Mg": 2.03, "O": -1.82, "Si": 3.16}}, "run_times": ["r²SCAN+rVV10 relaxation, perturbation theory with a field and Allen–Feldman sums in our DFT code (98 atoms): 364 s on 16 vCPUs (AMD EPYC)."]}